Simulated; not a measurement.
{"formula": "FeRh2Se4", "space_group": "Cm", "property": "magnetic ground state among collinear orders", "method": {"name": "r²SCAN", "program": "dft", "known_error": "On metals of V to Ni other than oxides and halides in our tests, it told rightly whether a magnet has a net moment or is an antiferromagnet in 82 of 96, made strong magnets' net moments 14% too large on average, and gave moments to 13 of 22 that have no magnetic order. Its competing phases and elements may have used any of our builds. Put on one zero, their energies agreed within 0.13 meV per atom in nine of ten, but about one magnetic run in fifty ended in another state."}, "notes": ["The moments are spins alone, and a site's is that within a sphere whose radius is about 0.4 of its atom's shortest bond.", "A label such as Rh1 counts that element's sites, in the structure's order.", "Plain r²SCAN's moments in the antiferromagnetic metals that we tested were about right where the measured ones are large, but 1 to 2 μB too high where those are about 2 μB or less. Plain r²SCAN also gives moments, small or large, to many metals that have no magnetic order.", "Without a U, r²SCAN can turn an insulating sulfide or selenide with moments into a metal, as r²SCAN did GaV₄S₈ in our tests, though most such metals had no gap in HSE06 either."], "caution": "Some of these results are doubtful; see the notes after them.", "values": {"magnetic_order": "antiferromagnetic", "kind_of_order_is_decided_in_this_method": true, "net_moment_μB_per_formula_unit": 0.0, "site_moments_μB": {"Fe": [3.07, -3.07], "Rh1": [0.05, -0.05]}, "list_of_orders": [{"order": "the ground state's order (spins opposed in all of the Fe–Fe pairs at 3.62 Å, none at 6.25 Å and half at 6.61 Å)", "energy_meV_per_magnetic_atom": -44}, {"order": "spins opposed in all of the Fe–Fe pairs at 3.62 Å, half at 6.25 Å and half at 6.61 Å", "energy_meV_per_magnetic_atom": -37}, {"order": "spins opposed in all of the Fe–Fe pairs at 3.62 Å, all at 6.25 Å and half at 6.61 Å", "energy_meV_per_magnetic_atom": -34}, {"order": "spins opposed in half of the Fe–Fe pairs at 3.62 Å, none at 6.25 Å and 1/4 at 6.61 Å", "energy_meV_per_magnetic_atom": -16.7}, {"order": "parallel spins", "energy_meV_per_magnetic_atom": 0}]}, "structure": {"cell": {"a": 12.651, "b": 3.647, "c": 6.238, "beta": 116.89}, "sites": [["Fe", "2a", 0, 0, 0], ["Rh", "2a", 0.253, 0, 0.3219], ["Rh", "2a", 0.528, 0, 0.6151], ["Se", "2a", 0.1533, 0, 0.8626], ["Se", "2a", 0.3759, 0, 0.764], ["Se", "2a", 0.6255, 0, 0.3388], ["Se", "2a", 0.8975, 0, 0.3013]], "relaxed_in": "r²SCAN", "starting_structure": "a calculated one from the Alexandria database"}, "ground_state": {"method": "r²SCAN", "program": "dft", "energy_above_hull_meV_per_atom": 45}, "notes_on_the_results": {"notes": ["By their coarse meshes of k-points, the list's energies can be several meV off.", "Spins are opposed in all of the Fe–Fe pairs at 3.65 Å. The spins form alternating (110) layers, 3.5 Å apart.", "This is the lowest state found from nine collinear starts. The list's distances and energies, per Fe, are from rougher runs with fewer k-points, on the structure relaxed from parallel spins. With the two compared states relaxed and with the full k-points, this state lies 57 meV per Fe below parallel spins. The list leaves out further states, from +0.2 up.", "In its magnetic order, a distortion shifts atoms by up to 0.02 Å, which is averaged out in the structure that is given. Before that averaging, Fe has 6 Se at 2.42 to 2.72 Å."]}}